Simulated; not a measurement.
{"formula": "La2RuPd", "space_group": "P4/mmm", "property": "Bader charges", "method": {"name": "r²SCAN, with Bader's analysis of the density", "program": "our DFT code", "known_error": "In our tests on over 100 crystals, our DFT code's and VASP's mean charges of an element differed by 0.01 e in the median, and by about 0.3 e at most, in perchlorates, where our DFT code's match a calculation with all the electrons."}, "notes": ["A Bader charge is not an oxidation state: in a salt it's usually smaller, and in an alloy it also counts how the atoms share the space.", "Our own script averages the atoms' charges, and gives any maximum of the density on a bond between two like atoms of a non-metal or metalloid to those atoms.", "Electrons between the atoms, as in an electride, count as an atom's unless the density has a maximum there."], "values": {"mean_charges_e": {"La": 1.29, "Ru": -1.39, "Pd": -1.19}, "mean_basin_volumes_Å3": {"La": 21.4, "Ru": 25.3, "Pd": 25.9}}, "structure": {"cell": {"a": 3.558, "c": 7.423}, "sites": [["La", "2g", 0, 0, 0.2381], ["Ru", "1c", 0.5, 0.5, 0], ["Pd", "1d", 0.5, 0.5, 0.5]], "relaxed_in": "r²SCAN", "starting_structure": "a calculated one from the Alexandria database"}, "ground_state": {"method": "r²SCAN", "program": "our DFT code", "energy_above_hull_meV_per_atom": 58, "magnetic_order": "none"}, "run_times": {"this_property": ["Our DFT code, r²SCAN single point with Bader charges (4 atoms, 2,250 k-points): 24 s on 4 vCPUs (AMD EPYC)."]}}